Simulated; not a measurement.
{"formula": "GaVO4", "space_group": "Cmcm", "property": "point defect", "of": {"defect": "V on Ga's site"}, "method": {"name": "r²SCAN supercell at one k-point, searched from several starting structures in PBEsol, relaxed in VASP, given its energies by single points in our DFT code, corrected for its size, and set against HSE06's band edges", "program": "VASP 6.6.1 for the supercells' structures, with our DFT code for their energies, our DFT code for the band edges and the permittivity, and pydefect 0.10.1 for the correction", "known_error": "This sort of defect wasn't checked systematically, but donors' levels deeper than 0.1 eV were 0.4 eV from measured ones on average, and anion vacancies' 0.6 eV; formation energies were 0.5 eV off for Schottky and Frenkel pairs, nearly all in halides, and a like calculation of neutral oxygen vacancies was 0.8 eV off. All those tests but the oxygen vacancies' had VASP's energies for the supercells, and not our DFT code's. The cells weren't relaxed again in our DFT code, which would usually change the energies only slightly. A capture's relaxation and emission peak are more sensitive to that."}, "notes": ["Charges from +2 to −2 were calculated, in a supercell of 96 atoms whose images lie 11.2 Å apart. There, at one mean-value k-point, away from Γ, VASP relaxed 23 defect structures with PBEsol, and then, with r²SCAN, the best at each charge that the defect held. A relaxation stops, often at its first step in the second functional, once it is predicted to gain under 4 meV more in the first or 8 meV in the second, and that gain is counted. One that runs out of steps may have up to 50 meV left. The size correction (after Kumagai and Oba) uses a static permittivity of 8.9 to 12.8 by axis.", "Where V has a partly filled d or f shell, its levels are less sure, since r²SCAN misplaces such a shell.", "Only the nearest neighbours are listed, so longer bonds may be left out. In such a compound of V, HSE06's gap may be too wide as well as too narrow, and the levels' depths err with it. The edges' error also passes into the formation energies of charged states, and of those with a shallow or localised carrier.", "The remaining notes are on the crystal's structure and ground state.", "In our tests on thirteen oxides of pentavalent V, the gap in r²SCAN was from 13% narrower than the measured one to 30% wider, and more often wider."], "caution": "Some of these results are doubtful; see the notes after them.", "values": {"host_band_gap_eV": 4.76, "stable_charges": [2, 1, 0, -1], "transition_levels": [{"charges": "+2/+1", "above_valence_band_eV": 1.26, "below_conduction_band_eV": 3.5}, {"charges": "+1/0", "above_valence_band_eV": 2.5, "below_conduction_band_eV": 2.26}, {"charges": "0/-1", "above_valence_band_eV": 3.77, "below_conduction_band_eV": 0.99}], "formation_energy_with_fermi_level_at_valence_band_top_eV": {"+2": -3.48, "+1": -2.23, "0": 0.28, "-1": 4.05}, "formation_energy_with_fermi_level_in_mid_gap_eV": 0.16, "growth_for_these_energies": {"favours_the_defect": "most", "chemical_potentials_from_elements_at_0_K_eV": {"V": -4.53, "Ga": -2.67}, "in_equilibrium_with": ["solid Ga₂O₃ from the Materials Project", "solid V₆O₁₃ from the Materials Project"]}, "opposite_growth": {"chemical_potentials_from_elements_at_0_K_eV": {"V": -6.02, "Ga": -3.57}, "in_equilibrium_with": ["O₂ gas at 1000 K and 1 bar", "solid Ga₂O₃ from the Materials Project"], "adds_to_formation_energy_eV": 0.59}, "unpaired_electrons": {"+2": 0, "+1": 1, "0": 2, "-1": 3}, "capture_of_a_carrier": {"charge_before": 0, "captures": "hole", "zero_phonon_line_eV": 2.5, "relaxation_energy_eV": null, "mean_phonon_energy_meV": null, "huang_rhys_factor": null, "classical_barrier_to_nonradiative_capture_eV": null, "emission_peak_if_radiative_eV": null, "emission_width_at_300_K_eV": null}}, "structure": {"cell": {"a": 5.576, "b": 8.194, "c": 6.017}, "sites": [["Ga", "4a", 0, 0, 0], ["V", "4c", 0, 0.3579, 0.25], ["O", "8f", 0, 0.238, 0.0297], ["O", "8g", 0.2338, 0.9794, 0.25]], "relaxed_in": "r²SCAN", "starting_structure": "a calculated one from the Alexandria database"}, "ground_state": {"method": "r²SCAN", "program": "our DFT code", "energy_above_hull_meV_per_atom": 0, "magnetic_order": "none"}, "notes_on_the_results": {"notes": ["Aligned by the mean electrostatic potential, HSE06's valence-band top lies 0.72 eV below r²SCAN's, and its conduction-band bottom 0.52 eV above r²SCAN's, whose gap is 3.52 eV with the supercell's settings. Unless it is said below, a deep level stays put while those edges move, so its depth changes by that edge's shift.", "The formation energies and levels are from single points in our DFT code with r²SCAN, at the same k-point, on the structures that VASP relaxed: the perfect cell's and the defect's at charges of +2, +1, 0, −1 and −2. The elements' energies are our DFT code's too, as the chemical potentials are. The structures, the spins, the orbitals that decide which states count and the relaxation that follows a capture are VASP's. So are r²SCAN's own gap and band edges above, and the energy by which the perfect crystal traps a carrier, which therefore compares only roughly with the energies here.", "At a charge of +2, it has 6 O at 1.84 to 1.91 Å, where Ga had 6 O at 1.96 to 2.00 Å. At a charge of +1, with one unpaired electron and 85% of the atoms' spin on one V, it has 6 O at 1.87 to 1.97 Å, where Ga had 6 O at 1.96 to 2.00 Å. At a charge of 0, with two unpaired electrons and 78% of the atoms' spin on one V, it has 6 O at 1.93 to 2.02 Å, where Ga had 6 O at 1.96 to 2.00 Å. At a charge of −1, with three unpaired electrons and 62% of the atoms' spin on one V, it has 6 O at 1.94 to 2.05 Å, where Ga had 6 O at 1.96 to 2.00 Å.", "At a charge of 0 the defect can capture a hole from the valence-band top, which frees 2.50 eV. The energy that the atoms then give to phonons is too sensitive to the small forces that were left on the initial structure, so it isn't given, and nor is what follows from it. Any error in HSE06's gap passes into these energies. Transitions within V's own d or f shells weren't calculated. The hole is taken from its band's edge, though by this method it first traps itself in this crystal, by 0.16 eV, which would lower the zero-phonon line by as much.", "With the Fermi level at the valence-band top, the formation energy is 10.14 eV at a charge of −2. By these runs that charge is never stable, and in a larger cell the defect may not keep it.", "O₂ is taken as no richer than at 1000 K and 1 bar, and all else is at 0 K. With the Fermi level less than 2.23 eV above the valence-band top, or less than 0.71 eV below the conduction-band bottom, its energy is below zero, so it would form until it had pushed the Fermi level back."]}, "run_times": {"this_property": ["Our DFT code, r²SCAN single point, 7 runs: from 12 s (12 atoms, 60 k-points) to 74 s (96 atoms, 1 k-point, spin-polarised) on 4 vCPUs (Intel Xeon), summing to 5.2 min.", "Our DFT code, HSE06 single point with band energies (12 atoms, 45 k-points, bands at 3 k-points): 28 s on 16 vCPUs (AMD EPYC).", "Our DFT code, r²SCAN single point with band energies (12 atoms, 180 k-points, bands at 4 k-points): 15 s on 4 vCPUs (Intel Xeon).", "Our DFT code, r²SCAN DFPT Γ-point phonons, permittivity and Born charges with their ground state (12 atoms, 60 k-points, further k-points of its own for the field's response): 12 s on 16 vCPUs (AMD EPYC).", "pydefect, finite-size charge corrections, 22 runs: 2 to 4 s each on 4 vCPUs, summing to 63 s.", "Its runs, timed or not, include those on the perfect crystal, and any on an element, but not those behind its hull of competing phases."]}}